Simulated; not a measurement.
{"formula": "SrRu4Sb12", "space_group": "Im-3", "property": "optical response and colour of a metal", "method": {"name": "r²SCAN", "program": "dft", "known_error": "In our tests on 21 metals, its reflectance near 633 nm missed the measured one by 4 percentage points in the median, but by 19 to 28 in copper, TiN and AuAl₂, and in an earlier test by 38 in VN."}, "notes": ["The spectrum is that of independent particles, without local fields or spin–orbit coupling. The free electrons' damping isn't calculated, but taken as 0.1 eV. The transitions between bands are smeared by 0.1 eV, and their lifetimes, which would smooth peaks and dips, are left out.", "A reflectance is a flat surface's at normal incidence, and the colour is that of its mirror reflection in daylight. They and ε are means over polarisations. The film is free-standing and has that mean ε, and the sunlight is AM1.5G. The sphere is far smaller than the wavelength, and a value for a range is a mean over photon energy.", "The lowest plasmon is taken as the first energy at which ε₁ rises through zero with an ε₂ under 2, or under 5 if that zero is sharp. The strongest peak of energy loss can lie far higher. Over 8 eV ε₁ often grazes zero, so the plasmon can be many eV wide, and another zero could have counted. Its energy hasn't been tested against measurement."], "structure": {"cell": {"a": 9.355}, "sites": [["Sr", "2a", 0, 0, 0], ["Ru", "8c", 0.25, 0.25, 0.25], ["Sb", "24g", 0, 0.1586, 0.3433]], "relaxed_in": "r²SCAN", "starting_structure": "a calculated one from the Materials Project"}, "values": {"unscreened_plasma_energy_of_free_electrons_eV": 1.7, "lowest_plasmon_eV": 16.23, "interband_onset_eV": null, "reflectance_percent": {"450 nm": 55, "550 nm": 51, "633 nm": 49, "650 nm": 48}, "permittivity_at_633_nm": {"ε1": 27, "ε2": 15}, "interband_ε2": {"0.5 eV": 31, "0.75 eV": 13, "1 eV": 10, "1.25 eV": 7.4, "1.5 eV": 6.8, "2 eV": 17, "3 eV": 25, "5 eV": 10}, "colour_CIELAB": {"L*": 77, "a*": 1, "b*": -3, "C*": 3}, "sunlight_absorbed_by_an_opaque_piece_percent": 54, "daylight_through_a_10_nm_film_percent": 18, "absorption_of_a_small_sphere_in_water_um2_per_um3": {"400 to 700 nm": 6.4, "700 to 1350 nm": 2.9}, "mean_interband_ε2_from_800_to_2500_nm": 12}, "ground_state": {"method": "r²SCAN", "program": "dft", "energy_above_hull_meV_per_atom": 0, "magnetic_order": "none"}, "notes_on_the_results": {"notes": ["The mean ε₁ first rises through zero at 0.14 eV, but with an ε₂ of 168 that is too damped to count as a plasmon. The lowest zero that is sharp, or has little loss, is the plasmon at 16.23 eV.", "Up to 8 eV, the mean ε₂ of the transitions between bands has a local peak of 28 at 2.8 eV. It is already over 1 at 0.3 eV, the lowest energy that is looked at, so no onset is given. A clear window, in which it stays under 1 just above the plasmon, is looked for only where the plasmon lies under 5 eV.", "Between 0.5 and 5 eV, a small sphere of it in water absorbs with its most prominent peak at 0.78 eV, where its cross-section for each volume is 5.3 μm² per μm³ and ε is 2.7 + 13i. By 5 eV that cross-section has risen further, to 50. The sphere's plasmon needs ε₁ near −3.5 and a small ε₂."]}, "run_times": {"this_property": ["r²SCAN single point with independent-particle optics (17 atoms, 6×6×6 k-mesh, 139 empty bands): 21 min on 4 vCPUs (AMD EPYC)."]}}